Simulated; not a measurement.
{"material": "amorphous Hf₃₄Al₃₁Si₂₉La₆ oxynitride with 13% N", "nominal_atomic_percent": {"Al": 11.46, "Hf": 12.57, "La": 2.22, "N": 8.19, "O": 54.83, "Si": 10.72}, "how_its_cells_were_made": "The learned potential PET-MAD-S 1.6 cooled 6 melts of about 100 atoms (starting temperature 4100 to 4500 K) at 90 to 98 K/ps, with its pressure corrected to DFT's, to 45% of their starting temperature, and then to 300 K in a few ps. VASP, in r²SCAN+rVV10 without spin, then relaxed each glass's atoms and volume at 0 K. Springs kept the hot anions from pairing. So fast a quench leaves more disorder than a real glass has, and the composition may really crystallise or unmix.", "cell": "Number 6 of 6. One cell's values scatter about the glass's.", "atoms_in_the_cell": {"Al": 11, "Hf": 12, "La": 3, "N": 8, "O": 53, "Si": 10}, "structure": {"method": "A learned potential's quench, last relaxed in r²SCAN+rVV10 by our DFT code.", "cubic_cell_side_angstrom": 10.751, "positions_angstrom": {"Al": [[2.32, 8.6, 6.1], [6.64, 2.51, 1.14], [4.81, 4.78, 5.93], [3.86, 0.47, 6.37], [9.04, 5.64, 3.89], [6.18, 9.23, 2.65], [10.54, 8.77, 10.32], [4.02, 7.19, 3.92], [8.58, 10.14, 4.27], [7.56, 9.23, 9.59], [2.07, 4.38, 4.65]], "Hf": [[5.04, 7.82, 0.52], [8.77, 7.92, 2.0], [0.61, 7.78, 3.49], [1.58, 1.04, 9.24], [5.68, 8.24, 6.09], [10.08, 5.4, 9.62], [7.77, 2.53, 4.97], [4.46, 2.38, 3.77], [3.39, 10.16, 3.3], [6.76, 6.23, 8.23], [4.05, 9.49, 8.85], [6.37, 4.86, 3.21]], "La": [[0.54, 1.42, 5.15], [3.13, 6.33, 8.38], [9.5, 7.99, 6.57]], "N": [[9.57, 8.62, 4.07], [7.72, 10.12, 2.66], [8.06, 4.93, 9.27], [0.11, 8.61, 1.56], [2.97, 4.62, 6.23], [2.9, 5.09, 0.45], [5.28, 10.16, 7.12], [8.76, 9.44, 0.19]], "O": [[4.63, 9.49, 1.81], [2.47, 5.58, 3.37], [10.31, 6.23, 2.89], [6.89, 1.51, 6.43], [0.59, 3.95, 10.21], [2.53, 8.5, 7.81], [2.44, 2.28, 0.08], [4.44, 4.11, 2.54], [0.18, 7.12, 9.75], [2.53, 10.26, 5.43], [3.96, 2.21, 6.65], [5.3, 8.62, 4.06], [3.47, 7.98, 10.12], [3.73, 7.6, 5.7], [8.74, 6.26, 0.62], [7.63, 6.46, 3.25], [6.96, 4.32, 1.15], [2.86, 3.76, 8.81], [1.43, 2.32, 7.26], [6.41, 2.46, 2.92], [10.37, 1.18, 8.86], [10.64, 5.11, 7.68], [4.56, 0.57, 4.58], [5.18, 2.3, 0.21], [9.1, 3.23, 6.29], [6.1, 6.28, 10.34], [1.53, 10.69, 2.75], [7.45, 9.72, 5.73], [3.81, 1.21, 2.14], [0.43, 4.02, 5.13], [9.01, 1.12, 4.39], [8.22, 4.11, 3.79], [0.93, 7.73, 5.56], [3.57, 0.19, 10.32], [5.12, 7.64, 8.01], [2.81, 0.24, 7.96], [0.96, 10.37, 10.67], [10.28, 9.35, 8.6], [5.78, 3.6, 4.96], [7.95, 10.58, 8.22], [5.15, 5.92, 4.57], [2.51, 2.75, 4.12], [9.41, 5.79, 5.58], [5.29, 5.07, 7.55], [4.42, 6.6, 2.16], [2.66, 8.28, 3.41], [7.14, 6.94, 6.35], [5.85, 9.28, 9.97], [7.77, 1.33, 0.63], [10.01, 10.67, 6.48], [10.01, 0.53, 1.76], [7.97, 7.86, 8.61], [6.75, 7.99, 1.54]], "Si": [[2.19, 3.88, 10.36], [9.68, 10.74, 8.05], [10.11, 4.5, 6.28], [0.51, 10.26, 1.54], [3.41, 5.27, 2.0], [2.8, 3.22, 7.2], [7.47, 5.41, 0.02], [8.51, 0.05, 1.26], [6.85, 0.01, 6.9], [3.88, 1.44, 0.52]]}}, "density": {"method": "The volume that VASP's r²SCAN+rVV10 gave after the learned potential's quench.", "known_error": "It was 4% from the measured density (root mean square) in 45 oxide glasses and dense films.", "g_per_cm3": 5.47}, "thermal_conductivity": {"method": "Calculated by the harmonic theory of Allen and Feldman, in r²SCAN+rVV10 without spin, by our plane-wave PAW DFT code. That relaxed the cell's atoms again at its volume, to 0.003 eV/Å, and found its force constants by perturbation theory, at 500 eV and Γ. They were interpolated to 4×4×4 wavevectors, with the long-ranged forces of the Born charges. A mode's diffusivity sums its couplings to the others by the heat flux, and we gave that sum's delta function a Gaussian's standard deviation of 1.4 meV, which is four spacings of the lower half of the modes. The modes have Bose–Einstein statistics, and the structure is frozen at every temperature. Anharmonicity, the long free paths of sound waves, any electrons' heat and a film's interfaces are left out.", "known_error": "It usually reads low, and it failed its check on films. For about 55 bulk oxide glasses at room temperature, it gave a median 0.8 of the measured value, and 0.65 to 1.1 for eight in ten. About a quarter of those were measured as diffusivities, which we multiplied by our own heat capacities. For 19 oxide and nitride films the median was 0.8 too, but that range was 0.5 to 1.6, and it predicted the changes between one laboratory's films no better than assuming none. In–Zn and In–Ga–Zn oxides read 0.45 to 0.75, and no oxide of Hf or Zr could be checked. Other temperatures are nearly unchecked, and the cold values can be much lower still, as Si₃N₄'s was at 100 K.", "at_300_k_w_per_m_k": 0.699, "along_x_y_and_z_at_300_k_w_per_m_k": [0.687, 0.649, 0.761], "by_temperature_w_per_m_k": {"100 K": 0.325, "150 K": 0.46, "200 K": 0.564, "250 K": 0.641, "300 K": 0.699, "400 K": 0.775, "500 K": 0.821, "600 K": 0.849}}, "dielectric_response": {"method": "Perturbation theory in r²SCAN+rVV10 by our DFT code, on a shifted 2×2×2 mesh, with the ions' part from the harmonic modes at Γ. One soft mode can dominate that part in a cell.", "known_error": "These weren't themselves checked against measurements. In 356 oxide cells both constants were a median 2% above those of a method in VASP, whose static constant erred by about 25% against measured oxides. That one was 1.6 to 1.8 times too high for five of nine films with much La or Zr, and only 0.4 to 0.6 of the four highest measured constants, those of Nb₂O₅, SrTa₂O₆, LaLuO₃ and a bismuth borate.", "electronic_dielectric_constant": 3.45, "static_dielectric_constant": 12.2, "mean_born_charges_e": {"Al": 2.79, "Hf": 4.55, "La": 4.06, "N": -2.35, "O": -2.1, "Si": 3.25}}, "run_times": ["r²SCAN+rVV10 relaxation, perturbation theory with a field and Allen–Feldman sums in our DFT code (97 atoms): 516 s on 16 vCPUs (AMD EPYC)."]}